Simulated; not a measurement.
{"formula": "CsErZnTe3", "space_group": "Cmcm", "property": "relaxed structure and ground state", "method": {"name": "r²SCAN", "program": "VASP 6.6.1", "in_general": "The crystal is relaxed with density functional theory in VASP, a plane-wave PAW code, using r²SCAN, a meta-GGA functional, with spin. DFT starts from a learned potential's guess (PET-MAD or PET-OMat) where that lies near the starting structure, and from the starting structure too where the guess goes far. A few collinear magnetic orders are tried wherever a moment survives, and the relaxation keeps the starting symmetry unless such an order lowers it. All this is at 0 K, for perfectly ordered crystals, without zero-point energy, spin–orbit coupling, a Hubbard U or long-range dispersion forces. VASP gives the energies, forces and stresses, and our own optimiser moves the atoms and the cell, with the stress corrected for the finite cutoff.", "caveats": ["Holding 4f in the core leaves false steps in formation energy. Beyond La's own error against measurement, our sesquioxides in plain r²SCAN are bound too weakly by 0.4 eV for each Pr, 0.2 for Nd and 0.1 for Sm, Gd or Lu, and too strongly by 0.1 for Tb to Er and 0.25 for Tm.", "The steps are smaller in halides and alloys. The energy above competing phases mostly cancels these steps. A frozen 4f shell overstates the lanthanides' contraction. In our r²SCAN tests against measured cells, insulators' volumes were typically 2% too large with Pr or Nd and 1 to 2% too small with Dy to Tm, against 0.5% too large with Y, La or Lu.", "Spin–orbit coupling, which is left out, may narrow this gap. In our tests on 257 tellurides, pooled over methods from PBE and r²SCAN to hybrids and G₀W₀, it took 0.2 eV off the gap in the median, and up to 0.6.", "Our PAW files hold the 4f electrons of Er in the core, as those of a trivalent ion, so its 4f moments and levels are left out unless a method treats that shell by name."]}, "notes": ["Er is calculated as trivalent, with its 4f electrons held in the core, so their moment and levels are left out.", "Holding 4f in the core leaves false steps in formation energy. Beyond La's own error against measurement, our sesquioxides in plain r²SCAN are bound too weakly by 0.4 eV for each Pr, 0.2 for Nd and 0.1 for Sm, Gd or Lu, and too strongly by 0.1 for Tb to Er and 0.25 for Tm. The steps are smaller in halides and alloys. The energy above competing phases mostly cancels these steps. A frozen 4f shell overstates the lanthanides' contraction. In our r²SCAN tests against measured cells, insulators' volumes were typically 2% too large with Pr or Nd and 1 to 2% too small with Dy to Tm, against 0.5% too large with Y, La or Lu."], "values": {"volume_Å3_per_atom": 36.38, "density_g_per_cm3": 5.69, "band_gap_eV": 1.77, "least_direct_gap_eV": 1.77, "magnetic_order_without_4f_moments": "none"}, "structure": {"cell": {"a": 4.389, "b": 17.104, "c": 11.63}, "sites": [["Cs", "4c", 0, 0.2543, 0.25], ["Er", "4a", 0, 0, 0], ["Zn", "4c", 0, 0.5382, 0.25], ["Te", "4c", 0, 0.942, 0.25], ["Te", "8f", 0, 0.3811, 0.557]], "relaxed_in": "r²SCAN", "starting_structure": "a measured one from the Crystallography Open Database", "before_relaxation": {"space_group": "Cmcm", "cell": {"a": 4.36, "b": 16.706, "c": 11.534}, "sites": [["Cs", "4c", 0, 0.2552, 0.25], ["Er", "4a", 0, 0, 0], ["Zn", "4c", 0, 0.5398, 0.25], ["Te", "4c", 0, 0.9412, 0.25], ["Te", "8f", 0, 0.3779, 0.5552]]}}, "measured": ["Measured at 153 K: a = 4.360 Å, b = 16.706 Å and c = 11.534 Å (Yao et al., Inorganic Chemistry, 2004; COD 4312036). The relaxed volume is 3.9% larger. In the measured cell, the relaxed fractional coordinates put every atom within 0.06 Å of its measured place."], "notes_on_the_results": {"notes": ["Relaxed CsErZnTe₃: space group Cmcm, 12 atoms in the primitive cell, 36.38 Å³ per atom, 5.69 g/cm³", "Neighbours: Cs has 8 Te (2 at 3.89, 4 at 3.90 and 2 at 4.18 Å). Er has 6 Te at 3.07 Å [ErTe₆ octahedron]. Zn has 4 Te (2 at 2.64 and 2 at 2.74 Å) [ZnTe₄ tetrahedron, angles 106 to 117°]. Te1 has 2 Zn at 2.74 Å (106° apart), 2 Er at 3.07 Å and 2 Cs at 3.89 Å. Te2 has 1 Zn at 2.64 Å, 2 Er at 3.07 Å and 3 Cs (2 at 3.90 and 1 at 4.18 Å). The shortest Er–Zn distance is 3.70 Å.", "Formation energy: −1.305 eV per atom, from bcc Cs (space group Im-3m), hcp Er (space group P6_3/mmc), hcp Zn (space group P6_3/mmc) and trigonal Te (space group P3_121).", "Magnetism: no moments survive from a start with parallel spins. Er's 4f moment is left out, since its 4f electrons are held in the core.", "Band gap (r²SCAN): 1.77 eV, direct, at Γ. Spin–orbit coupling, which is left out, may narrow this gap. In our tests on 257 tellurides, pooled over methods from PBE and r²SCAN to hybrids and G₀W₀, it took 0.2 eV off the gap in the median, and up to 0.6."]}, "run_times": {"this_calculation": ["VASP, r²SCAN single point (12 atoms, 20 k-points, spin-polarised, light settings): 5.3 min on 4 vCPUs (Intel Xeon).", "The learned potential PET-OMat, finite-difference Hessian to precondition DFT's relaxation, 2 runs (12 atoms): 10 to 17 s each on 4 vCPUs (Intel Xeon).", "VASP, r²SCAN relaxation, 2 runs (12 atoms): 4.6 min (20 k-points, 4 steps) and 4.9 min (81 k-points, 3 steps) on 16 vCPUs.", "VASP, r²SCAN single point with band energies (12 atoms, 24 k-points, bands at 52 k-points): 3.6 min on 16 vCPUs (Intel Xeon).", "Together these used 3.9 vCPU-hours."]}}